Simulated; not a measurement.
{"formula": "Sr5PbS6", "space_group": "C2/m", "property": "spin–orbit splittings at the band edges", "method": {"name": "r²SCAN with spin–orbit coupling", "program": "dft", "known_error": "In our tests on 11 semiconductors with no atom heavier than tellurium, r²SCAN's split-off energies were typically 5% under the measured ones (in Carrier and Wei, arXiv:cond-mat/0403409), while its gaps are usually too narrow, and its spin splittings have had only one test against measurement (Sakano et al., arXiv:1205.3005)."}, "notes": ["The bands, and so the gap, were made self-consistent with spin–orbit coupling, with no atom moved.", "The crystal has an inversion, which with time reversal keeps every level twofold, so no band's spins are split.", "Coordinates of k are in the reciprocal axes of the conventional cell.", "The remaining notes are on the crystal's structure and ground state.", "The gap in r²SCAN+rVV10 is typically 20 to 30% too narrow, by our tests."], "values": {"r²SCAN_gap_without_the_coupling_eV": 2.93, "r²SCAN_gap_with_the_coupling_eV": 2.92, "valence_top_at": "zone-boundary point k = (0, 0, 0.5)", "conduction_bottom_at": "zone-boundary point k = (0, 1, 0)", "valence_spin_splitting_meV": 0, "valence_spin_splitting_coefficient_α_eV_Å": 0, "conduction_spin_splitting_meV": 0, "conduction_spin_splitting_coefficient_α_eV_Å": 0}, "structure": {"cell": {"a": 7.358, "b": 12.744, "c": 7.356, "beta": 109.47}, "sites": [["Sr", "2a", 0, 0, 0], ["Sr", "4g", 0, 0.3347, 0], ["Sr", "4h", 0, 0.167, 0.5], ["Pb", "2d", 0, 0.5, 0.5], ["S", "4i", 0.2487, 0, 0.7505], ["S", "8j", 0.249, 0.1673, 0.2491]], "relaxed_in": "r²SCAN+rVV10", "starting_structure": "a calculated one from the Alexandria database"}, "ground_state": {"method": "r²SCAN+rVV10", "program": "dft", "energy_above_hull_meV_per_atom": 6, "magnetic_order": "none"}, "notes_on_the_results": {"notes": ["Without the coupling, neither edge is a threefold level that lies clear of the other bands, so no split-off energy is given."]}, "run_times": {"this_property": ["r²SCAN single point, 2 runs (12 atoms): 11 s (3×3×3 k-mesh) and 27 s (5×5×5 k-mesh) on 4 vCPUs (Intel Xeon).", "r²SCAN single point with band energies, 2 runs (12 atoms, 3×3×3 k-mesh): 6 s (bands at 64 k-points) and 9 s (bands at 85 k-points) on 16 vCPUs (AMD EPYC).", "r²SCAN single point with band energies (12 atoms, 3×3×3 k-mesh, bands at 15 k-points): 11 s on 4 vCPUs (Intel Xeon).", "r²SCAN+SOC single point with band energies (12 atoms, 3×3×3 k-mesh, with a search for the band edges over many further k-points): 23 s on 16 vCPUs (Intel Xeon).", "Together these used 13 vCPU-minutes."]}}